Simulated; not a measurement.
{"material": "amorphous SiO₂/largely crystalline HfO₂ with an oxide layer of 75% B and 25% Ti", "family": "dipole layers between amorphous silica and largely crystalline hafnia", "design": {"dopant": "B", "codopant": "Ti", "share": 25}, "added_cations_1e14_per_cm2": {"B": 5.44, "Ti": 1.81}, "method": "Learned potentials made this structure. NEP89 quenched the two films, and PET-MAD relaxed them, and then, with every mass set to 25 u, melted the middle of the stack at 5000 K, held it at 3200 K for 4.5 ps, cooled it to 1400 K in 9 ps and then to 100 K, and relaxed it. r²SCAN at 500 eV (PAW, Γ point, dipole correction) then relaxed it for up to 12 steps, towards 0.12 eV/Å. Atoms tagged 0 stayed where the potentials put them, and those tagged 2 moved as one body. The undoped stacks' and crystalline oxides' values were calculated beforehand in the DFT code, with the same PAW files. A threshold shift is the vacuum step of a blank, which is the same stack with a layer of HfO₂, less this stack's.", "check_against_measurements": "This method missed its check: for six elements, differences between mean shifts were 0.32 V off, where 0.25 was allowed and predicting no change gives 0.44. That supports a large change's direction, and not its size. The other quantities are unchecked. No measured shift was compared for B. Measured with Ti alone, in other stacks: about +0.25 V for 1 nm of its oxide (Maeng et al., Applied Physics Letters 96, 082905, 2010).", "limits": "There is no silicon channel, gate metal or fixed charge, and the layer was put at the interface by hand. The potentials have no explicit long-range electrostatics. PET-MAD's energies favour large dipoles more than r²SCAN's do, so it probably exaggerates differences between layers. The slab's free faces can set its gap. The melt's height is fixed by an assumed volume for each oxide, which the added thickness mostly repeats.", "note": "This is one small glass. Its step scatters from glass to glass by 0.6 to 1.2 V, depending on the layer, so only the mean of many is a prediction. A state's shares are as the DFT code divides it among the atoms, and another division would give other shares.", "zero_of_the_shifts": "The blank only adds HfO₂ to HfO₂, which should shift nothing, yet its vacuum step lies 0.26 ± 0.05 V from that of the stack with no layer, for an unknown cause. So the zero of these shifts is unsure by about that much, and those from the blank were mostly more negative than the measured ones. This layer's mean shift is negative from the blank and positive from the stack with no layer, so the calculation doesn't show which way it moves a threshold.", "threshold_shift_of_all_cells_V": {"mean": -0.088, "standard_error": 0.072, "cells": 128, "mean_from_the_stack_with_no_layer": 0.177}, "r2SCAN": {"vacuum_step_hafnia_less_silica_eV": -2.657, "slab_gap_eV": 2.45, "highest_filled_state_shares": {"O": 0.95, "Si": 0.05, "Hf": 0.0, "B": 0.0, "Ti": 0.0}, "lowest_empty_state_shares": {"O": 0.22, "Si": 0.01, "Hf": 0.02, "B": 0.01, "Ti": 0.74}, "threshold_shift_V": 1.113, "largest_force_left_eV_per_angstrom": 0.049, "dopants": {"B": {"effective_coordination_number": 2.76, "oxygen_bond_angstrom": 1.342, "share_of_its_oxygens_on_Si": 0.5, "share_of_its_oxygens_on_Hf": 0.38}, "Ti": {"effective_coordination_number": 3.99, "oxygen_bond_angstrom": 1.852, "share_of_its_oxygens_on_Si": 0.67, "share_of_its_oxygens_on_Hf": 0.33}}, "Si_O_Si_bridges": 41, "oxygens_on_one_Si": 15, "O_O_bonds": 0}, "structure_from_the_learned_potentials": {"cell_angstrom": [10.5, 10.5, 29.0], "elements": "O Si Si Si O O O Si O O O O O O O Si O O Si Si O O Si O O Si O O Si O Si O Si O Si O O O Si O O O O O Si Si O O O Si O O O O Si O O Si O O O O O Si O Si O Si Si Si O O O O O Hf O Hf O O Hf Hf Hf Hf Hf O O O Hf O O O O Hf O Hf O O O O O O O O O O O O O Hf O Hf Hf O Hf Hf O O O O Hf Hf O O O Hf O O Hf O Hf Hf Hf O O O Hf O O O O Hf O O B O O O Ti O B O O O O O B O B O O Ti O B B", "tags": "111010100110101011000100100011101000011111101111011010101000010100111010111121111111212121222221221212221222122122211111211122211122221122122121111111111111111111111", "positions_angstrom": [[4.636, 8.433, 13.526], [6.491, 9.054, 10.692], [5.004, 7.304, 12.401], [6.634, 8.382, 7.649], [6.466, 1.678, 13.378], [3.826, 2.789, 8.964], [10.197, 2.072, 12.5], [9.465, 2.589, 8.417], [0.504, 2.255, 7.953], [10.25, 4.986, 17.455], [0.756, 8.607, 10.459], [0.215, 10.23, 7.91], [7.713, 8.292, 11.394], [9.564, 5.928, 6.229], [6.441, 0.095, 11.233], [0.152, 10.073, 6.275], [2.601, 3.697, 11.07], [6.915, 2.771, 10.962], [8.408, 1.641, 5.98], [4.251, 2.934, 7.424], [5.741, 6.997, 7.651], [5.329, 2.375, 15.779], [5.97, 5.375, 7.572], [7.142, 5.053, 6.508], [7.655, 5.269, 11.231], [5.689, 0.572, 6.242], [8.088, 7.968, 7.106], [10.138, 7.206, 8.54], [0.016, 2.246, 10.916], [1.463, 5.057, 12.896], [6.567, 4.338, 10.564], [8.391, 1.663, 7.615], [3.999, 3.182, 10.554], [6.766, 9.087, 9.091], [2.854, 0.858, 6.288], [1.548, 0.157, 5.616], [4.211, 0.313, 5.572], [1.112, 1.186, 10.179], [0.125, 7.097, 10.087], [1.309, 5.647, 15.466], [4.985, 4.42, 10.94], [3.607, 9.182, 15.705], [3.763, 6.262, 12.742], [4.683, 4.481, 7.125], [4.547, 8.004, 15.058], [8.0, 6.74, 11.956], [6.715, 5.831, 18.022], [9.244, 2.067, 9.93], [3.076, 2.492, 6.363], [6.27, 1.301, 14.932], [1.399, 6.083, 10.33], [6.43, 4.784, 9.008], [3.854, 6.61, 15.491], [9.149, 4.119, 8.02], [10.356, 5.036, 15.738], [2.651, 0.53, 7.898], [5.117, 8.189, 11.017], [9.586, 7.378, 7.006], [9.504, 0.503, 5.581], [8.792, 3.213, 5.581], [6.974, 1.133, 5.391], [4.532, 1.891, 11.407], [6.045, 9.573, 6.736], [6.102, 1.588, 11.737], [5.433, 1.809, 7.279], [8.686, 4.574, 6.526], [0.198, 3.85, 10.79], [10.483, 2.317, 14.08], [1.425, 4.772, 11.292], [1.196, 0.878, 8.532], [9.957, 3.69, 14.886], [10.424, 8.464, 6.109], [6.811, 2.799, 18.06], [5.439, 10.436, 15.151], [1.468, 2.563, 19.927], [8.605, 6.476, 17.945], [10.15, 1.237, 21.794], [3.095, 3.978, 19.474], [4.904, 8.245, 20.067], [8.442, 2.578, 19.978], [4.978, 1.712, 18.073], [10.18, 3.768, 19.466], [10.077, 9.105, 19.401], [6.709, 8.98, 19.393], [6.65, 5.016, 23.182], [1.266, 5.093, 19.724], [4.902, 8.968, 23.546], [8.461, 10.304, 19.725], [4.902, 7.6, 22.076], [7.707, 8.358, 17.357], [3.146, 3.765, 21.596], [6.65, 6.484, 21.788], [10.154, 3.765, 21.599], [10.15, 5.014, 23.185], [3.148, 1.236, 21.791], [8.273, 1.296, 18.365], [4.898, 3.718, 23.547], [1.403, 8.964, 23.548], [6.138, 7.855, 15.561], [10.149, 6.484, 21.792], [3.626, 0.226, 18.529], [1.402, 3.718, 23.559], [1.4, 0.907, 23.609], [8.4, 0.911, 23.608], [4.899, 2.627, 19.869], [8.397, 6.162, 23.606], [6.657, 3.763, 21.599], [4.901, 0.909, 23.601], [4.809, 5.166, 19.47], [4.901, 2.35, 22.075], [6.658, 9.013, 21.593], [1.579, 1.32, 18.154], [1.4, 7.599, 22.073], [1.399, 6.161, 23.606], [8.401, 7.601, 22.074], [1.41, 6.475, 18.271], [10.285, 7.679, 17.943], [3.027, 7.637, 18.041], [9.6, 10.326, 17.446], [9.033, 8.558, 14.956], [10.15, 10.261, 23.179], [3.097, 9.036, 19.461], [1.358, 7.792, 19.954], [5.106, 4.514, 16.571], [3.152, 6.485, 21.791], [6.653, 10.264, 23.178], [10.152, 9.014, 21.592], [6.369, 0.263, 18.463], [6.677, 4.23, 19.461], [8.361, 7.724, 19.809], [1.4, 2.352, 22.082], [8.402, 2.354, 22.08], [3.15, 10.261, 23.178], [8.406, 3.719, 23.557], [9.149, 6.248, 15.721], [5.48, 8.198, 17.769], [3.149, 5.013, 23.183], [6.654, 1.235, 21.788], [8.599, 5.082, 19.473], [4.902, 6.161, 23.609], [8.404, 8.968, 23.549], [4.619, 6.165, 17.577], [3.15, 9.013, 21.591], [3.142, 2.639, 17.907], [0.956, 9.091, 11.657], [9.87, 0.97, 14.753], [3.884, 3.978, 14.587], [7.577, 0.944, 15.889], [2.832, 5.435, 14.089], [10.173, 2.264, 18.088], [4.07, 10.332, 15.147], [9.53, 6.717, 11.148], [1.245, 10.229, 19.325], [3.359, 0.837, 14.62], [6.411, 6.638, 12.723], [1.576, 2.272, 14.313], [8.944, 7.222, 14.64], [2.868, 5.158, 17.815], [2.165, 1.307, 15.067], [8.758, 6.699, 13.452], [1.669, 0.894, 16.262], [9.061, 10.222, 15.71], [1.138, 9.543, 12.78], [6.456, 8.179, 16.827], [4.747, 3.694, 15.592]]}, "structure_after_r2SCAN": {"cell_angstrom": [10.5, 10.5, 29.0], "elements": "O Si Si Si O O O Si O O O O O O O Si O O Si Si O O Si O O Si O O Si O Si O Si O Si O O O Si O O O O O Si Si O O O Si O O O O Si O O Si O O O O O Si O Si O Si Si Si O O O O O Hf O Hf O O Hf Hf Hf Hf Hf O O O Hf O O O O Hf O Hf O O O O O O O O O O O O O Hf O Hf Hf O Hf Hf O O O O Hf Hf O O O Hf O O Hf O Hf Hf Hf O O O Hf O O O O Hf O O B O O O Ti O B O O O O O B O B O O Ti O B B", "tags": "111010100110101011000100100011101000011111101111011010101000010100111010111121111111212121222221221212221222122122211111211122211122221122122121111111111111111111111", "positions_angstrom": [[4.562, 8.277, 13.217], [6.414, 8.913, 10.645], [4.909, 7.09, 12.147], [6.634, 8.382, 7.649], [6.494, 1.702, 13.211], [3.826, 2.789, 8.964], [10.123, 2.06, 12.401], [9.465, 2.589, 8.417], [0.504, 2.255, 7.953], [10.072, 4.859, 17.239], [0.666, 8.578, 10.531], [0.215, 10.23, 7.91], [7.606, 8.12, 11.361], [9.564, 5.928, 6.229], [6.3, -0.09, 11.285], [0.152, 10.073, 6.275], [2.626, 3.714, 11.122], [6.837, 2.555, 10.714], [8.408, 1.641, 5.98], [4.251, 2.934, 7.424], [5.741, 6.997, 7.651], [5.208, 2.261, 15.556], [5.97, 5.375, 7.572], [7.142, 5.053, 6.508], [7.726, 4.983, 11.232], [5.689, 0.572, 6.242], [8.088, 7.968, 7.106], [10.138, 7.206, 8.54], [0.018, 2.217, 10.849], [1.292, 5.024, 12.851], [6.584, 4.172, 10.494], [8.391, 1.663, 7.615], [3.982, 3.128, 10.553], [6.766, 9.087, 9.091], [2.854, 0.858, 6.288], [1.548, 0.157, 5.616], [4.211, 0.313, 5.572], [1.124, 1.154, 10.178], [0.095, 7.07, 10.076], [1.187, 5.666, 15.435], [5.031, 4.3, 10.96], [3.542, 9.114, 15.356], [3.629, 6.107, 12.523], [4.683, 4.481, 7.125], [4.494, 7.926, 14.763], [7.925, 6.537, 11.828], [6.61, 5.791, 17.784], [9.231, 2.03, 9.908], [3.076, 2.492, 6.363], [6.201, 1.23, 14.71], [1.392, 6.086, 10.32], [6.43, 4.784, 9.008], [3.803, 6.54, 15.235], [9.149, 4.119, 8.02], [10.227, 5.002, 15.559], [2.651, 0.53, 7.898], [5.053, 7.977, 10.778], [9.586, 7.378, 7.006], [9.504, 0.503, 5.581], [8.792, 3.213, 5.581], [6.974, 1.133, 5.391], [4.459, 1.791, 11.367], [6.045, 9.573, 6.736], [6.034, 1.461, 11.61], [5.433, 1.809, 7.279], [8.686, 4.574, 6.526], [0.237, 3.806, 10.662], [10.388, 2.295, 13.961], [1.402, 4.75, 11.237], [1.196, 0.878, 8.532], [9.843, 3.67, 14.718], [10.424, 8.464, 6.109], [6.711, 2.708, 17.76], [5.354, 10.366, 14.749], [1.366, 2.47, 19.615], [8.499, 6.396, 17.733], [10.048, 1.146, 21.466], [2.988, 3.888, 19.148], [4.8, 8.114, 19.731], [8.338, 2.478, 19.659], [4.869, 1.612, 17.778], [10.078, 3.674, 19.14], [9.994, 9.012, 19.082], [6.603, 8.894, 19.069], [6.548, 4.926, 22.855], [1.171, 4.999, 19.355], [4.799, 8.878, 23.219], [8.362, 10.206, 19.408], [4.799, 7.51, 21.749], [7.618, 8.311, 17.075], [3.043, 3.675, 21.269], [6.548, 6.393, 21.46], [10.051, 3.675, 21.272], [10.047, 4.924, 22.858], [3.046, 1.146, 21.464], [8.169, 1.201, 18.056], [4.795, 3.628, 23.22], [1.3, 8.874, 23.221], [6.093, 7.796, 15.238], [10.047, 6.394, 21.464], [3.513, 0.134, 18.236], [1.3, 3.627, 23.232], [1.297, 0.817, 23.281], [8.298, 0.82, 23.28], [4.794, 2.537, 19.561], [8.294, 6.072, 23.278], [6.555, 3.673, 21.272], [4.799, 0.818, 23.273], [4.706, 5.07, 19.191], [4.798, 2.259, 21.748], [6.555, 8.922, 21.266], [1.491, 1.204, 17.854], [1.297, 7.509, 21.746], [1.296, 6.071, 23.279], [8.298, 7.511, 21.747], [1.334, 6.363, 17.858], [10.181, 7.575, 17.657], [2.929, 7.552, 17.7], [9.536, 10.21, 17.174], [8.967, 8.467, 14.69], [10.048, 10.171, 22.852], [2.989, 8.925, 19.135], [1.275, 7.688, 19.623], [5.081, 4.439, 16.308], [3.049, 6.395, 21.464], [6.55, 10.174, 22.851], [10.05, 8.923, 21.265], [6.246, 0.182, 18.209], [6.571, 4.131, 19.158], [8.264, 7.641, 19.516], [1.297, 2.262, 21.755], [8.3, 2.263, 21.753], [3.047, 10.17, 22.851], [8.303, 3.629, 23.23], [9.028, 6.198, 15.563], [5.379, 8.14, 17.419], [3.047, 4.923, 22.856], [6.551, 1.145, 21.461], [8.479, 4.98, 19.232], [4.799, 6.071, 23.282], [8.301, 8.877, 23.222], [4.554, 6.094, 17.308], [3.047, 8.922, 21.264], [3.034, 2.543, 17.586], [0.819, 9.105, 11.712], [9.75, 0.959, 14.622], [3.774, 3.882, 14.384], [7.452, 0.821, 15.722], [2.753, 5.362, 13.929], [10.079, 2.154, 17.781], [3.985, 10.26, 14.775], [9.459, 6.61, 11.052], [1.153, 10.13, 19.033], [3.248, 0.768, 14.287], [6.285, 6.389, 12.498], [1.474, 2.258, 14.218], [8.834, 7.128, 14.458], [2.826, 5.058, 17.498], [2.074, 1.195, 14.822], [8.614, 6.504, 13.335], [1.604, 0.684, 15.989], [8.97, 10.114, 15.464], [0.96, 9.581, 12.832], [6.386, 8.121, 16.509], [4.661, 3.607, 15.365]]}, "run_times": ["melt and quench of 2 cells with the learned potential PET-MAD, 64 runs (165 atoms): 2,406 to 5,073 s each on 4 vCPUs (AMD EPYC, Intel Xeon).", "r²SCAN relaxation, 128 runs (165 atoms): 118 to 1,093 s each on 16 vCPUs (AMD EPYC, Intel Xeon).", "HSE06 single point, 4 runs (165 atoms): 463 to 652 s each on 16 vCPUs (AMD EPYC, Intel Xeon)."]}